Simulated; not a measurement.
{"formula": "CsSrAsS4", "space_group": "P2_1/m", "property": "relaxed structure and formation energy", "method": {"name": "r²SCAN+rVV10", "program": "dft"}, "notes": ["A learned potential took the relaxation's first steps, and DFT finished it. No distortion of lower symmetry was looked for, except any that an order of spins or orbitals brings, so the crystal may be unstable against one.", "The hull is built from a list of measured and predicted phases of these elements, in the same method. Most of those were relaxed by a learned potential and then loosely by DFT, which in a few left the potential's cell as it was.", "A label such as S1 counts that element's sites, in the structure's order.", "Our list of phases has no other structure of this formula, so none was compared.", "The gap in r²SCAN+rVV10 is typically 20 to 30% too narrow, by our tests."], "structure": {"cell": {"a": 6.689, "b": 6.866, "c": 9.415, "beta": 108.91}, "sites": [["Cs", "2e", 0.2138, 0.25, 0.4286], ["Sr", "2e", 0.2679, 0.25, 0.9546], ["As", "2e", 0.6951, 0.25, 0.816], ["S", "2e", 0.8814, 0.25, 0.0529], ["S", "2e", 0.8909, 0.25, 0.6736], ["S", "4f", 0.5115, 0.4981, 0.2242]], "relaxed_in": "r²SCAN+rVV10", "before_relaxation": {"source": "a calculated one from the Alexandria database", "space_group": "P2_1/m", "cell": {"a": 6.933, "b": 6.956, "c": 9.589, "beta": 107.2}, "sites": [["Cs", "2e", 0.2294, 0.25, 0.4343], ["Sr", "2e", 0.2638, 0.25, 0.9519], ["As", "2e", 0.7073, 0.25, 0.8251], ["S", "2e", 0.8876, 0.25, 0.0548], ["S", "2e", 0.8996, 0.25, 0.681], ["S", "4f", 0.4958, 0.5007, 0.2139]]}}, "values": {"formation_energy_eV_per_atom": -1.242, "energy_above_hull_meV_per_atom": 0, "cohesive_energy_eV_per_atom": 3.83, "band_gap_eV": 2.38, "gap_is_direct": true, "least_direct_gap_eV": 2.38, "density_g_per_cm3": 3.44, "volume_Å3_per_atom": 29.22, "magnetic_order": "none", "dimensions_of_bonding": 3, "is_polar": false, "nearest_neighbours_Å": {"As–S": 2.16, "Sr–S": 3.01, "Cs–S": 3.52}, "neighbours": {"Cs": "8 S at 3.52 to 3.64 Å [1 more S at 4.37 Å]", "Sr": "8 S (6 at 3.01 to 3.10 and 2 at 3.57 Å) [1 more S at 3.90 Å]", "As": "4 S (1 at 2.16 and 3 at 2.17 Å) [AsS₄ tetrahedron, angles 106 to 112°]", "S1": "1 As at 2.17 Å, 3 Sr (1 at 3.02 and 2 at 3.57 Å) and 1 Cs at 3.52 Å", "S2": "1 As at 2.16 Å, 1 Sr at 3.01 Å and 3 Cs (2 at 3.57 and 1 at 3.64 Å)", "S3": "1 As at 2.17 Å, 2 Sr at 3.05 and 3.10 Å and 2 Cs at 3.61 and 3.63 Å"}, "shortest_distances_of_other_pairs_Å": {"Sr–As": 3.51, "Cs–As": 4.01}, "lowest_mixture_of_other_formulas": [{"formula": "Cs2AsS5", "space_group": "P-1", "share_of_atoms": 0.348, "formation_energy_eV_per_atom": -0.773, "structure_is_by_analogy": true}, {"formula": "Sr9As4S15", "space_group": "R3m", "share_of_atoms": 0.348, "formation_energy_eV_per_atom": -1.683, "structure_is_by_analogy": true}, {"formula": "SrAsS3", "space_group": "P2_1/c", "share_of_atoms": 0.155, "formation_energy_eV_per_atom": -1.115, "structure_is_by_analogy": true}, {"formula": "Cs3AsS4", "space_group": "Pnma", "share_of_atoms": 0.149, "formation_energy_eV_per_atom": -1.112, "structure_is_from": "Alexandria"}], "energy_above_that_mixture_meV_per_atom": -49}, "notes_on_the_results": {"notes": ["Through its 8 S, Sr shares edges with 4 Sr and 4 As, and corners with 2 Sr. Through its 4 S, As shares edges with 4 Sr. That count leaves out Cs.", "The formation energy is relative to bcc Cs, fcc Sr (ferromagnetic in r²SCAN+rVV10, unlike the real metal; the moments lower that metal by about 8 meV per Sr atom), grey As and orthorhombic S₈.", "No moments survive from a start with parallel spins.", "The band gap is direct, at the zone-boundary point k = (0.5, 0, 0). Here k is in the reciprocal axes of the conventional cell."], "on_the_method": {"known_error": "On compounds with a large volume per atom in our tests, it missed measured formation enthalpies by 0.06 eV per atom and volumes by 1.7% on average. Its competing phases and elements may have used any of our builds. Put on one zero, their energies agreed within 0.13 meV per atom in nine of ten, but about one magnetic run in fifty ended in another state."}}, "run_times": {"relaxation_and_ground_state": ["The learned potential PET-MAD, first guess at the structure, which DFT may not use (14 atoms): 14 s on 4 vCPUs (Intel Xeon).", "r²SCAN+rVV10 single point (14 atoms, 24 k-points, spin-polarised): 16 s on 4 vCPUs (AMD EPYC).", "r²SCAN+rVV10 single point (14 atoms, 96 k-points): 6 s on 16 vCPUs (AMD EPYC).", "r²SCAN+rVV10 relaxation (14 atoms, 24 k-points, 6 steps): 10 s on 16 vCPUs (AMD EPYC).", "r²SCAN+rVV10 single point with band energies, 2 runs (14 atoms, 24 k-points): 7 s (bands at 42 k-points) and 12 s (bands at 85 k-points) on 16 vCPUs (AMD EPYC).", "Together these used 11 vCPU-minutes."]}}